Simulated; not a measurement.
{"formula": "Zr3Mn8In", "space_group": "P3m1", "property": "magnetic ground state among collinear orders", "method": {"name": "r²SCAN", "program": "dft", "known_error": "On metals of V to Ni other than oxides and halides in our tests, it told rightly whether a magnet has a net moment or is an antiferromagnet in 82 of 96, made strong magnets' net moments 14% too large on average, and gave moments to 13 of 22 that have no magnetic order. Its competing phases and elements may have used any of our builds. Put on one zero, their energies agreed within 0.13 meV per atom in nine of ten, but about one magnetic run in fifty ended in another state."}, "notes": ["The moments are spins alone, and a site's is that within a sphere whose radius is about 0.4 of its atom's shortest bond.", "A label such as Zr1 counts that element's sites, in the structure's order.", "Plain r²SCAN's moments in the antiferromagnetic metals that we tested were about right where the measured ones are large, but 1 to 2 μB too high where those are about 2 μB or less. Plain r²SCAN also gives moments, small or large, to many metals that have no magnetic order.", "r²SCAN's large moments on Mn made several metals' volumes over 5% too large in our tests."], "caution": "Some of these results are doubtful; see the notes after them.", "values": {"magnetic_order": "antiferromagnetic", "kind_of_order_is_decided_in_this_method": true, "net_moment_μB_per_formula_unit": 0.0, "site_moments_μB": {"Zr1": [0.37, -0.37], "Zr2": [0.24, -0.24], "Zr3": [0.36, -0.36], "Mn1": [3.26, -3.26], "Mn2": [3.47, -3.47], "Mn3": [3.33, -3.33, 3.25, -3.25], "Mn4": [3.43, -3.43, 3.3, -3.3]}, "list_of_orders": [{"order": "the ground state's order (spins opposed in all of the Mn1–Mn3 pairs at 2.52 Å, all of the Mn1–Mn4 pairs at 2.57 Å, all of the Mn2–Mn3 pairs at 2.59 Å and 2/3 of the Mn3–Mn3 pairs at 2.61 Å)", "energy_meV_per_magnetic_atom": -24}, {"order": "spins opposed in all of the Mn1–Mn3 pairs at 2.52 Å, all of the Mn1–Mn4 pairs at 2.57 Å, all of the Mn2–Mn3 pairs at 2.59 Å and none of the Mn3–Mn3 pairs at 2.61 Å", "energy_meV_per_magnetic_atom": 0}, {"order": "spins opposed in all of the Mn1–Mn3 pairs at 2.52 Å, all of the Mn1–Mn4 pairs at 2.57 Å, none of the Mn2–Mn3 pairs at 2.59 Å and none of the Mn3–Mn3 pairs at 2.61 Å", "energy_meV_per_magnetic_atom": 4.3}]}, "structure": {"cell": {"a": 5.235, "c": 8.35}, "sites": [["Zr", "1a", 0, 0, 0], ["Zr", "1a", 0, 0, 0.3575], ["Zr", "1b", "1/3", "2/3", 0.505], ["Mn", "1c", "2/3", "1/3", 0.4296], ["Mn", "1c", "2/3", "1/3", 0.9325], ["Mn", "3d", 0.4966, 0.5034, 0.186], ["Mn", "3d", 0.8376, 0.1624, 0.6796], ["In", "1b", "1/3", "2/3", 0.8729]], "relaxed_in": "r²SCAN", "starting_structure": "a calculated one, made by putting other elements into a structure from the Materials Project or the Crystallography Open Database and relaxing it with the learned potential PET-OMat"}, "ground_state": {"method": "r²SCAN", "program": "dft", "energy_above_hull_meV_per_atom": 14}, "notes_on_the_results": {"notes": ["By their coarse meshes of k-points, the list's energies can be several meV off.", "Spins are opposed in 2/3 of the Mn4–Mn4 pairs at 2.55 Å and in all of the Mn1–Mn3 pairs at 2.55 Å.", "This is the lowest state found from 51 collinear starts. The list's distances and energies, per Mn, are from rougher runs with fewer k-points, on the structure relaxed from parallel spins. With the two compared states relaxed and with the full k-points, this state lies 54 meV per Mn below the state that parallel spins led to. Some spins of a parallel start turned over by themselves, so there is no relaxed parallel state to compare with. The list leaves out further states, from +16.6 up.", "By our own fit to the orders' energies, the couplings compete. So a non-collinear order, which this search leaves out, may be lower.", "In its magnetic order, a distortion strains the crystal by up to 1.2% and shifts atoms by up to 0.08 Å, which is averaged out in the structure that is given."]}}